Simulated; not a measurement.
{"material": "Hf0.5Zr0.5O2 with Al on 6.25% of the cation sites, Y on 6.25% of the cation sites and compensating vacancies on 3.12% of the O sites, stress-free", "series": ["Hf0.5Zr0.5O2 with n Al on cation sites, n Y on cation sites and n anion vacancies, in a cell of 32 formula units, stress-free: the number n changes", "Fluorite oxides with 2 Al on cation sites, 2 Y on cation sites and 2 anion vacancies, in a cell of 32 formula units, stress-free: the host changes", "Hf0.5Zr0.5O2 with 2 Al on cation sites, 2 X on cation sites and 2 anion vacancies, in a cell of 32 formula units, stress-free: the element X changes"], "method": "Plane-wave PAW DFT in our DFT code, with static nuclei, in a neutral periodic cell of 32 formula units, Hf14Zr14Al2Y2O62. Structures were searched with the learned potential PET-MAD, which also proposed the steps, and relaxed on r²SCAN+rVV10's forces at the k-point (¼, ¼, ¼). Values in r²SCAN, PBEsol and LDA are each relaxed again in that functional, on its own lattice, and HSE06's are single points on the r²SCAN+rVV10 structures. Energies, gaps and charges are taken on four k-points that include Γ, after a search for lower electronic states, which also tries spin in the main method, and in the others if the gap is narrow. A gap is between the last filled and the first empty level there, a defect's included. The smooth cutoff is centred at 570 eV, or 510 eV in HSE06. The cell's edges are free and its angles held, but for the monoclinic phase's own. The polar phase's long axis is a, its polar and spacer layers alternate along b, and its polar axis is c. Space groups are those of the pure oxides. Each phase was tested for a plateau by relaxing its atoms further, towards 0.001 eV/Å, and then its cell if they moved, and any fall of over 0.5 meV per formula unit was kept. The cations are in one fixed quasi-random arrangement. Coordinations are Hoppe's effective ones, with their weighted bond lengths. PET-MAD tried each compensating vacancy or guest anion on each site in turn, separately in each stress-free phase. With several such vacancies that reaches only a few of their arrangements, so a phase's lowest one may lie several to tens of meV per formula unit under the one that is given. The search for the tetragonal phase leans against forms in which Hf and Zr lose their eighth bond, and of two searches for a sevenfold phase, one that keeps it whole is preferred to one that half collapses. Two cells' levels are lined up by the mean electrostatic potential at their O atoms. There is no vibrational, surface or interface energy.", "known_errors": ["The checks against measurements give mean differences, for r²SCAN+rVV10 unless another method is named. Our marks were set beforehand. A value's is in brackets, and changes between compositions or stresses have to be within 50% of their size, with 80% going the right way.", "The polar phase's lattice constants, against measured ones of HfO2 with Ce, Y or Zr and of ZrO2: 0.6% off on 16 values (mark 1%). This met our marks.", "The HSE06 gap, against a film of Hf0.5Zr0.5O2: 6% too high on 1 value (mark 10%). This met our marks.", "The tetragonal phase's energy over the monoclinic's at 0 K, against the heats of that change in hot HfO2 and ZrO2: 28% too high on 2 values (mark 30%); the change is 98% off. This missed our marks.", "Whether the dopants with which one lab found a high remanent polarisation (Y, La, Sr, Ba, Nd, Sm and Er) favour polar over monoclinic HfO2, at 6.25%, more than those with a low one (Al, Ga, In, Mg, Co and Ni): 42 of 42 pairs go the right way. This met our marks. The order within either group wasn't tested.", "Which way HfO2's phases move with more Y, Sr, Ba, Mg or Ce, against experiment: 5 of 6 go the right way. This met our marks. The wrong one is Mg's.", "Other dopants weren't checked, nor the effects of vacancies or strain.", "VASP's r²SCAN+rVV10 differs by 6% on 23 energies (of 36 meV per formula unit on average).", "In undoped crystals, on 33 energies (of 47 meV per formula unit on average), the differences from the RPA are 6% for r²SCAN+rVV10, 33% for r²SCAN, 13% for PBEsol, 35% for LDA and 50% for HSE06.", "A doped cell's stress-free phases are searched twice, the second time harder. So a lower form may remain.", "Another quasi-random arrangement of the dopants changed 84 energies between phases by 24% on average, and 28 meV per formula unit at most."], "doubts": ["Some of these results are doubtful; see the notes after them."], "energy_over_the_polar_phase_meV_per_formula_unit": {"monoclinic (P2₁/c)": {"r²SCAN+rVV10": -29.7, "r²SCAN": -47.4, "PBEsol": -47.1, "LDA": -32.8, "HSE06": -61.2, "methods_agree_on_the_sign": "yes"}, "antipolar orthorhombic (Pbca)": {"r²SCAN+rVV10": -17.6, "r²SCAN": -14.2, "PBEsol": -14.8, "LDA": -17.5, "HSE06": -10.7, "methods_agree_on_the_sign": "yes"}, "tetragonal (P4₂/nmc)": {"r²SCAN+rVV10": -53.0, "r²SCAN": -52.5, "PBEsol": -50.1, "LDA": -57.5, "HSE06": -56.9, "methods_agree_on_the_sign": "yes"}}, "lowest_of_these": {"r²SCAN+rVV10": "tetragonal", "r²SCAN": "tetragonal", "PBEsol": "tetragonal", "LDA": "tetragonal", "HSE06": "monoclinic"}, "r²SCAN+rVV10_over_the_polar_phase_in_two_other_quasi_random_arrangements_searched_once_meV_per_formula_unit": [{"monoclinic": -23.9, "antipolar": -18.8, "tetragonal": -20.5}, {"monoclinic": -17.5, "antipolar": -1.9, "tetragonal": -33.0}], "changes": {"from": "Hf0.5Zr0.5O2, stress-free", "the monoclinic (P2₁/c) phase's energy over the polar phase's, in meV per formula unit": {"r²SCAN+rVV10": 9.2, "r²SCAN": 8.3, "PBEsol": 9.3, "LDA": 11.4, "HSE06": 4.4, "methods_agree_on_the_sign": "yes"}, "the antipolar orthorhombic (Pbca) phase's energy over the polar phase's, in meV per formula unit": {"r²SCAN+rVV10": -0.8, "r²SCAN": -1.2, "PBEsol": -0.8, "LDA": -1.6, "HSE06": -0.2, "methods_agree_on_the_sign": "too close to tell"}, "the tetragonal (P4₂/nmc) phase's energy over the polar phase's, in meV per formula unit": {"r²SCAN+rVV10": -106.9, "r²SCAN": -108.9, "PBEsol": -100.6, "LDA": -96.7, "HSE06": -111.1, "methods_agree_on_the_sign": "yes"}, "the polar phase's gap, in eV": {"r²SCAN+rVV10": -0.57, "r²SCAN": -0.53, "PBEsol": -0.5, "LDA": -0.55, "HSE06": -0.61, "methods_agree_on_the_sign": "yes"}, "the polar phase's last filled and first empty levels, in eV": {"HSE06": [0.02, -0.59]}}, "phases": {"polar orthorhombic (Pca2₁)": {"search": "PET-MAD relaxed 323 starts, of which 190 kept this phase, and r²SCAN+rVV10 refined 16.", "r²SCAN+rVV10": {"a_b_c_A": [5.232, 5.05, 5.063], "volume_per_cation_site_A3": 33.44, "by_element": {"Al": {"coordination": 5.1, "bond_A": 1.913, "bader_charge_e": 2.59}, "Hf": {"coordination": 6.5, "bond_A": 2.123, "bader_charge_e": 2.72}, "Zr": {"coordination": 6.4, "bond_A": 2.132, "bader_charge_e": 2.68}, "Y": {"coordination": 6.2, "bond_A": 2.262, "bader_charge_e": 2.24}, "O": {"coordination": 3.3, "bond_A": 2.116, "bader_charge_e": -1.38}}, "mean_anion_shifts_from_fluorite_A": {"tetragonal_along_a": 0.341, "polar_along_c": 0.235, "antipolar_along_c": 0.252}, "rms_shift_from_the_pure_phase_A": 0.17}, "r²SCAN": {"a_b_c_A": [5.25, 5.06, 5.077]}, "PBEsol": {"a_b_c_A": [5.225, 5.043, 5.056]}, "LDA": {"a_b_c_A": [5.175, 5.006, 5.014]}, "gap_eV": {"r²SCAN+rVV10": 4.01, "r²SCAN": 4.05, "PBEsol": 3.53, "LDA": 3.5, "HSE06": 5.11}, "lowest_sites_found": [{"what": "anion vacancy", "bonded_sites": ["Al", "Zr", "Zr"], "nearest_dopant_A": 2.1, "nearest_vacancy_A": 5.8}, {"what": "anion vacancy", "bonded_sites": ["Al", "Hf", "Hf", "Y"], "nearest_dopant_A": 2.1, "nearest_vacancy_A": 5.8}]}, "monoclinic (P2₁/c)": {"search": "PET-MAD relaxed 171 starts, of which 171 kept this phase, and r²SCAN+rVV10 refined 17.", "r²SCAN+rVV10": {"a_b_c_A": [5.277, 5.141, 5.186], "angles_deg": [90.0, 90.0, 99.3], "volume_per_cation_site_A3": 34.71, "by_element": {"Al": {"coordination": 5.2, "bond_A": 1.913, "bader_charge_e": 2.59}, "Hf": {"coordination": 6.5, "bond_A": 2.12, "bader_charge_e": 2.71}, "Zr": {"coordination": 6.5, "bond_A": 2.129, "bader_charge_e": 2.67}, "Y": {"coordination": 6.8, "bond_A": 2.257, "bader_charge_e": 2.24}, "O": {"coordination": 3.3, "bond_A": 2.114, "bader_charge_e": -1.37}}}, "r²SCAN": {"a_b_c_A": [5.308, 5.163, 5.186], "angles_deg": [90.0, 90.0, 99.5]}, "PBEsol": {"a_b_c_A": [5.281, 5.143, 5.177], "angles_deg": [90.0, 90.0, 99.7]}, "LDA": {"a_b_c_A": [5.226, 5.097, 5.142], "angles_deg": [90.0, 90.0, 99.6]}, "gap_eV": {"r²SCAN+rVV10": 4.13, "r²SCAN": 4.15, "PBEsol": 3.67, "LDA": 3.64, "HSE06": 5.25}, "last_filled_and_first_empty_levels'_shifts_from_the_polar_phase_eV": {"HSE06": [0.08, 0.22]}, "lowest_sites_found": [{"what": "anion vacancy", "bonded_sites": ["Al", "Hf", "Hf"], "nearest_dopant_A": 2.1, "nearest_vacancy_A": 2.8}, {"what": "anion vacancy", "bonded_sites": ["Al", "Hf", "Zr"], "nearest_dopant_A": 2.0, "nearest_vacancy_A": 2.8}]}, "antipolar orthorhombic (Pbca)": {"search": "PET-MAD relaxed 171 starts, of which 171 kept this phase, and r²SCAN+rVV10 refined 18.", "r²SCAN+rVV10": {"a_b_c_A": [5.212, 5.032, 5.065], "volume_per_cation_site_A3": 33.21, "by_element": {"Al": {"coordination": 5.4, "bond_A": 1.931, "bader_charge_e": 2.6}, "Hf": {"coordination": 6.7, "bond_A": 2.125, "bader_charge_e": 2.72}, "Zr": {"coordination": 6.5, "bond_A": 2.135, "bader_charge_e": 2.68}, "Y": {"coordination": 6.3, "bond_A": 2.266, "bader_charge_e": 2.25}, "O": {"coordination": 3.3, "bond_A": 2.118, "bader_charge_e": -1.38}}}, "r²SCAN": {"a_b_c_A": [5.228, 5.045, 5.078]}, "PBEsol": {"a_b_c_A": [5.196, 5.031, 5.061]}, "LDA": {"a_b_c_A": [5.15, 4.992, 5.019]}, "gap_eV": {"r²SCAN+rVV10": 4.3, "r²SCAN": 4.32, "PBEsol": 3.84, "LDA": 3.83, "HSE06": 5.42}, "last_filled_and_first_empty_levels'_shifts_from_the_polar_phase_eV": {"HSE06": [-0.04, 0.27]}, "lowest_sites_found": [{"what": "anion vacancy", "bonded_sites": ["Al", "Zr", "Zr"], "nearest_dopant_A": 2.1, "nearest_vacancy_A": 4.8}, {"what": "anion vacancy", "bonded_sites": ["Al", "Hf", "Hf", "Y"], "nearest_dopant_A": 2.2, "nearest_vacancy_A": 4.8}]}, "tetragonal (P4₂/nmc)": {"search": "PET-MAD relaxed 171 starts, of which 171 kept this phase, and r²SCAN+rVV10 refined 13.", "r²SCAN+rVV10": {"a_b_c_A": [5.146, 5.098, 5.091], "volume_per_cation_site_A3": 33.39, "by_element": {"Al": {"coordination": 4.2, "bond_A": 1.827, "bader_charge_e": 2.58}, "Hf": {"coordination": 6.7, "bond_A": 2.133, "bader_charge_e": 2.73}, "Zr": {"coordination": 6.5, "bond_A": 2.142, "bader_charge_e": 2.69}, "Y": {"coordination": 7.0, "bond_A": 2.316, "bader_charge_e": 2.26}, "O": {"coordination": 3.3, "bond_A": 2.119, "bader_charge_e": -1.38}}, "rms_shift_from_the_pure_phase_A": 0.4, "share_of_Hf_and_Zr_with_eight_bonds_of_those_that_vacancies_allow": 0.43}, "r²SCAN": {"a_b_c_A": [5.161, 5.11, 5.104]}, "PBEsol": {"a_b_c_A": [5.136, 5.091, 5.085]}, "LDA": {"a_b_c_A": [5.089, 5.049, 5.043]}, "gap_eV": {"r²SCAN+rVV10": 4.45, "r²SCAN": 4.45, "PBEsol": 3.97, "LDA": 3.98, "HSE06": 5.61}, "last_filled_and_first_empty_levels'_shifts_from_the_polar_phase_eV": {"HSE06": [0.03, 0.54]}, "lowest_sites_found": [{"what": "anion vacancy", "bonded_sites": ["Hf", "Hf", "Zr", "Zr"], "nearest_dopant_A": 4.0, "nearest_vacancy_A": 5.3}, {"what": "anion vacancy", "bonded_sites": ["Al", "Hf", "Zr", "Zr"], "nearest_dopant_A": 2.1, "nearest_vacancy_A": 5.3}]}, "non-polar orthorhombic (Pbcn)": {"search": "PET-MAD relaxed 427 starts, of which 98 kept this phase, and r²SCAN+rVV10 refined 9.", "not_found": "In r²SCAN+rVV10 it relaxed to a structure nearer to the polar phase. It ended 0.31 Å rms from the pure polar phase, with 4 atoms over 0.7 Å from its sites, and 46% of the way to the tetragonal phase. That end lies at +10.9 meV per formula unit from the polar phase."}}, "r²SCAN+rVV10_structure_of_the_polar_phase": {"cell_A": [[10.464, 0.0, 0.0], [0.0, 10.099, 0.0], [0.0, 0.0, 10.125]], "fractional_positions": {"Al": "0.0024 0.0051 0.0140; 0.5271 0.4956 0.5085", "Hf": "0.0139 0.0136 0.4953; 0.9800 0.2359 0.7574; 0.0109 0.5078 0.5058; 0.9878 0.7429 0.2465; 0.2702 0.2463 0.4975; 0.2511 0.7544 0.5131; 0.4856 0.2422 0.2488; 0.4845 0.2474 0.7478; 0.5221 0.5056 0.9973; 0.4970 0.7527 0.2509; 0.7306 0.0127 0.7461; 0.7623 0.2422 0.9988; 0.7665 0.2422 0.4975; 0.7692 0.7439 0.9985", "Zr": "0.9840 0.2411 0.2431; 0.0169 0.5101 0.0016; 0.9852 0.7483 0.7541; 0.2331 0.0096 0.2433; 0.2351 0.0191 0.7399; 0.2631 0.2416 0.0028; 0.2332 0.5041 0.7440; 0.2737 0.7226 0.0143; 0.5094 0.0075 0.9908; 0.5140 0.0048 0.4934; 0.7369 0.0090 0.2404; 0.7271 0.5040 0.2572; 0.7359 0.5087 0.7451; 0.7651 0.7461 0.5037", "Y": "0.2400 0.4981 0.2643; 0.4861 0.7347 0.7383", "O": "0.1307 0.1432 0.1241; 0.1166 0.1491 0.3751; 0.1320 0.1524 0.6275; 0.1014 0.0918 0.8828; 0.0687 0.4044 0.1756; 0.1749 0.4098 0.4508; 0.0595 0.4114 0.6892; 0.1805 0.4041 0.9227; 0.1329 0.6412 0.1315; 0.1156 0.6492 0.3849; 0.1306 0.6440 0.6336; 0.1233 0.6559 0.8823; 0.0778 0.9019 0.1459; 0.1771 0.9146 0.4186; 0.0728 0.9063 0.6665; 0.3844 0.0987 0.1229; 0.3673 0.1108 0.3719; 0.3835 0.1082 0.6204; 0.3569 0.1146 0.8698; 0.3224 0.3283 0.1728; 0.4263 0.3621 0.4191; 0.3152 0.3369 0.6789; 0.4351 0.3409 0.9273; 0.3955 0.6082 0.1345; 0.3775 0.5982 0.5789; 0.3691 0.5966 0.8768; 0.3217 0.8357 0.1856; 0.4207 0.8299 0.4255; 0.3106 0.8479 0.6746; 0.3879 0.8608 0.9236; 0.6323 0.1432 0.1209; 0.6175 0.1387 0.3725; 0.6323 0.1491 0.6211; 0.6074 0.1409 0.8705; 0.5705 0.4030 0.1688; 0.6761 0.4048 0.4347; 0.5610 0.4139 0.6741; 0.6831 0.4050 0.9207; 0.6422 0.6465 0.1283; 0.5728 0.6109 0.3697; 0.6386 0.6325 0.6112; 0.6230 0.6402 0.8779; 0.5731 0.9072 0.1603; 0.6658 0.8873 0.4005; 0.5739 0.9125 0.6597; 0.6719 0.9008 0.9152; 0.8870 0.0993 0.1135; 0.8648 0.1060 0.3711; 0.8838 0.1047 0.6226; 0.8494 0.1183 0.8673; 0.8138 0.3367 0.1793; 0.9284 0.3455 0.4250; 0.8191 0.3389 0.6767; 0.9352 0.3378 0.9335; 0.8876 0.6069 0.1276; 0.8583 0.6129 0.3773; 0.8854 0.6106 0.6286; 0.8702 0.6113 0.8771; 0.8242 0.8429 0.1720; 0.9305 0.8499 0.4198; 0.8192 0.8457 0.6738; 0.9371 0.8597 0.9260"}}, "notes_on_the_results": {"doubts": ["The cell that is listed as tetragonal is so only on average. It has distorted with the cell's own period, and only 43% of the Hf and Zr that could have eight bonds keep them. An undistorted tetragonal phase would lie higher."]}, "run_times": ["one phase's search with PET-MAD, and its r²SCAN+rVV10 relaxations in our DFT code, 20 runs (94 atoms): 583 to 7,284 s each on 8 vCPUs (AMD EPYC, Intel Xeon).", "tighter r²SCAN+rVV10 relaxations of the phases in our DFT code, 12 runs (94 atoms): 58 to 291 s each on 8 vCPUs (AMD EPYC, AMD EPYC 9755, Intel Xeon).", "r²SCAN+rVV10 single points in our DFT code, with a search for lower electronic states and Bader charges (94 atoms): 2,423 s on 8 vCPUs (Intel Xeon).", "the phases, bands and saddle relaxed again in r²SCAN, in our DFT code, with steps from PET-MAD (94 atoms): 702 s on 8 vCPUs (AMD EPYC).", "tighter r²SCAN relaxations of the phases in our DFT code (94 atoms): 222 s on 8 vCPUs (AMD EPYC).", "r²SCAN single points in our DFT code, with a search for lower electronic states (94 atoms): 667 s on 8 vCPUs (Intel Xeon).", "the phases, bands and saddle relaxed again in PBEsol, in our DFT code, with steps from PET-MAD (94 atoms): 596 s on 8 vCPUs (Intel Xeon).", "tighter PBEsol relaxations of the phases in our DFT code (94 atoms): 225 s on 8 vCPUs (Intel Xeon).", "PBEsol single points in our DFT code, with a search for lower electronic states (94 atoms): 353 s on 8 vCPUs (Intel Xeon).", "the phases, bands and saddle relaxed again in LDA, in our DFT code, with steps from PET-MAD (94 atoms): 1,180 s on 8 vCPUs (Intel Xeon).", "tighter LDA relaxations of the phases in our DFT code (94 atoms): 245 s on 8 vCPUs (Intel Xeon).", "LDA single points in our DFT code, with a search for lower electronic states (94 atoms): 303 s on 8 vCPUs (Intel Xeon).", "HSE06 single points in our DFT code, with a search for lower electronic states (94 atoms): 5,264 s on 16 vCPUs (Intel Xeon).", "r²SCAN+rVV10 single points in our DFT code, with a search for lower electronic states, 2 runs (94 atoms): 263 to 344 s each on 8 vCPUs (Intel Xeon).", "HSE06 single points in our DFT code, with a search for lower electronic states (94 atoms): 22 s on one H100."]}